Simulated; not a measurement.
{"material": "amorphous Al₂Zn₂O₅ on GaN", "family": "amorphous insulators on GaN and silicon carbide", "design": {"channel": "GaN", "host": "Zn", "guest": "Al", "share": 0.5, "nitrogen": 0}, "what": "one periodic stack of amorphous Al₂Zn₂O₅ and GaN(0001), with two interfaces", "formula": "Al30Ga120Zn30H18N120O84", "method": "Quenched from the melt with the learned potential PET-MAD, and partly relaxed in r²SCAN with the channel's inner planes held. The barriers use this stack's line-up, HSE06 edges for the channel, and dielectric-dependent PBE0 edges for the vibrating glass. The channel is two mirrored halves, whose backs are capped with hydrogen and face each other across a gap.", "check_against_measurements": {"summary": "Barriers for holes were compared with 18 photoemission values from three groups, mostly of simple oxides on GaN. A change of insulator within one group's values was 0.63 eV off, against 1.03 eV for predicting no change, but among the metal oxides alone it was hardly better than predicting no change. Barriers for electrons failed the same check (1.6 eV off, no better than no change), and oxynitrides, the interface's own dipole and the other properties are unchecked.", "properties": {"barrier for holes": {"bar": "missed, with an error in a change of 0.63 eV, where 0.5 was allowed and predicting no change gives 1.03", "least_change_taken_as_resolved": "0.65 eV"}}, "failed": {"barrier for electrons": "an error in a change of 1.63 eV, against a bar of 0.50 and 1.60 for predicting no change"}}, "known_limit": "Against 12 measured cases on GaN and SiC, ten of this method's conduction edges were within about 0.8 eV, as often high as low. MgO's was about 3 eV too low, and that of an oxide of Al and Ti 1.5 eV too high. So a change in the barrier for electrons between insulators was no better than predicting none.", "caveats": ["By our own rule, a cell is partly crystallised if its cations' strongest Bragg peak is over half a perfect crystal's. Glassy ones have 0.15 to 0.4 of it, and some lie between.", "The hybrid's gaps of these glasses can miss those of real films by about 2 eV either way. Silica's is 9.9 eV against a measured 8.9 (Afanas'ev and Stesmans, 2000), and MgO's barriers on GaN are 2.3 eV for holes and 0.1 for electrons, against a measured 1.2 and 2.8 (Supardan and colleagues, 2019)."], "against_photoemission": "This very pair wasn't compared. In the check's Al₂O₃ on GaN, the insulator's conduction edge over the channel's valence edge is 0.13 eV above the median of 3 series of measurements (whose values span 0.8 eV), and the barrier for holes is within 0.1 eV of the median of 2 series of measurements (whose values span 0.8 eV). In the check's Al₀.₆₄Ti₀.₃₆O₁.₆₈ on GaN, the insulator's conduction edge over the channel's valence edge is 1.55 eV above one group's measured value, and the barrier for holes is 0.66 eV above one group's measured value. In the check's ZnO on GaN, the barrier for holes is 0.71 eV below one group's measured value. This design may miss by another amount.", "quench_ps": 13.8, "partly_crystallised": false, "strongest_bragg_peak_of_the_cations": 0.417, "barriers_ev": {"electrons": 0.775, "holes": 1.367}, "r2scan_gap_at_one_k_point_ev": 2.005, "largest_force_left_ev_angstrom": 0.141, "structure_from_learned_potential": {"lattice_angstrom": [[9.567, 5.524, 0.0], [-9.567, 5.524, 0.0], [0.0, 0.0, 46.847]], "sites_fractional": [["Ga", 0.9953, 0.5002, 0.5976], ["Ga", 0.1597, 0.8307, 0.5992], ["Ga", 0.9957, 0.0007, 0.5971], ["Ga", 0.1587, 0.3325, 0.5978], ["Ga", 0.327, 0.668, 0.5984], ["Ga", 0.3301, 0.1655, 0.5985], ["Ga", 0.4987, 0.4996, 0.5998], ["Ga", 0.6666, 0.8324, 0.5999], ["Ga", 0.4932, 0.9975, 0.5994], ["Ga", 0.6604, 0.3303, 0.5972], ["Ga", 0.8265, 0.6614, 0.5986], ["Ga", 0.83, 0.1668, 0.5983], ["N", 0.1617, 0.667, 0.5844], ["N", 0.3268, 0.9969, 0.5852], ["N", 0.1642, 0.1672, 0.585], ["N", 0.331, 0.5005, 0.5864], ["N", 0.4993, 0.8328, 0.5863], ["N", 0.4947, 0.3329, 0.5847], ["N", 0.6628, 0.666, 0.5854], ["N", 0.828, 0.9988, 0.5848], ["N", 0.6605, 0.1629, 0.5853], ["N", 0.8277, 0.4966, 0.5844], ["N", 0.9936, 0.8308, 0.5855], ["N", 0.9943, 0.3339, 0.584], ["Ga", 0.1661, 0.6669, 0.5432], ["Ga", 0.3325, 0.9994, 0.5436], ["Ga", 0.1669, 0.167, 0.5433], ["Ga", 0.3336, 0.5002, 0.544], ["Ga", 0.5005, 0.8335, 0.5441], ["Ga", 0.4992, 0.3336, 0.5433], ["Ga", 0.6662, 0.6667, 0.5437], ["Ga", 0.8321, 0.9996, 0.5433], ["Ga", 0.6659, 0.1659, 0.5436], ["Ga", 0.8329, 0.4997, 0.5431], ["Ga", 0.9994, 0.8327, 0.5436], ["Ga", 0.9992, 0.3334, 0.543], ["N", 0.0, 0.5, 0.5298], ["N", 0.1667, 0.8333, 0.5298], ["N", 0.0, 0.0, 0.5298], ["N", 0.1667, 0.3333, 0.5298], ["N", 0.3333, 0.6667, 0.5298], ["N", 0.3333, 0.1667, 0.5298], ["N", 0.5, 0.5, 0.5298], ["N", 0.6667, 0.8333, 0.5298], ["N", 0.5, 0.0, 0.5298], ["N", 0.6667, 0.3333, 0.5298], ["N", 0.8333, 0.6667, 0.5298], ["N", 0.8333, 0.1667, 0.5298], ["Ga", 0.0, 0.5, 0.488], ["Ga", 0.1667, 0.8333, 0.488], ["Ga", 0.0, 0.0, 0.488], ["Ga", 0.1667, 0.3333, 0.488], ["Ga", 0.3333, 0.6667, 0.488], ["Ga", 0.3333, 0.1667, 0.488], ["Ga", 0.5, 0.5, 0.488], ["Ga", 0.6667, 0.8333, 0.488], ["Ga", 0.5, 0.0, 0.488], ["Ga", 0.6667, 0.3333, 0.488], ["Ga", 0.8333, 0.6667, 0.488], ["Ga", 0.8333, 0.1667, 0.488], ["N", 0.1667, 0.6667, 0.4744], ["N", 0.3333, 1.0, 0.4744], ["N", 0.1667, 0.1667, 0.4744], ["N", 0.3333, 0.5, 0.4744], ["N", 0.5, 0.8333, 0.4744], ["N", 0.5, 0.3333, 0.4744], ["N", 0.6667, 0.6667, 0.4744], ["N", 0.8333, 1.0, 0.4744], ["N", 0.6667, 0.1667, 0.4744], ["N", 0.8333, 0.5, 0.4744], ["N", 0.0, 0.8333, 0.4744], ["N", 1.0, 0.3333, 0.4744], ["Ga", 0.1667, 0.6667, 0.4326], ["Ga", 0.3333, 1.0, 0.4326], ["Ga", 0.1667, 0.1667, 0.4326], ["Ga", 0.3333, 0.5, 0.4326], ["Ga", 0.5, 0.8333, 0.4326], ["Ga", 0.5, 0.3333, 0.4326], ["Ga", 0.6667, 0.6667, 0.4326], ["Ga", 0.8333, 1.0, 0.4326], ["Ga", 0.6667, 0.1667, 0.4326], ["Ga", 0.8333, 0.5, 0.4326], ["Ga", 0.0, 0.8333, 0.4326], ["Ga", 1.0, 0.3333, 0.4326], ["N", 0.0, 0.5, 0.4189], ["N", 0.1667, 0.8333, 0.4189], ["N", 0.0, 0.0, 0.4189], ["N", 0.1667, 0.3333, 0.4189], ["N", 0.3333, 0.6667, 0.4189], ["N", 0.3333, 0.1667, 0.4189], ["N", 0.5, 0.5, 0.4189], ["N", 0.6667, 0.8333, 0.4189], ["N", 0.5, 0.0, 0.4189], ["N", 0.6667, 0.3333, 0.4189], ["N", 0.8333, 0.6667, 0.4189], ["N", 0.8333, 0.1667, 0.4189], ["Ga", 0.0, 0.5, 0.3772], ["Ga", 0.1667, 0.8333, 0.3772], ["Ga", 0.0, 0.0, 0.3772], ["Ga", 0.1667, 0.3333, 0.3772], ["Ga", 0.3333, 0.6667, 0.3772], ["Ga", 0.3333, 0.1667, 0.3772], ["Ga", 0.5, 0.5, 0.3772], ["Ga", 0.6667, 0.8333, 0.3772], ["Ga", 0.5, 0.0, 0.3772], ["Ga", 0.6667, 0.3333, 0.3772], ["Ga", 0.8333, 0.6667, 0.3772], ["Ga", 0.8333, 0.1667, 0.3772], ["N", 0.1667, 0.6667, 0.3635], ["N", 0.3333, 1.0, 0.3635], ["N", 0.1667, 0.1667, 0.3635], ["N", 0.3333, 0.5, 0.3635], ["N", 0.5, 0.8333, 0.3635], ["N", 0.5, 0.3333, 0.3635], ["N", 0.6667, 0.6667, 0.3635], ["N", 0.8333, 1.0, 0.3635], ["N", 0.6667, 0.1667, 0.3635], ["N", 0.8333, 0.5, 0.3635], ["N", 0.0, 0.8333, 0.3635], ["N", 1.0, 0.3333, 0.3635], ["H", 0.3333, 1.0, 0.3417], ["H", 0.1667, 0.1667, 0.3417], ["H", 0.3333, 0.5, 0.3417], ["H", 0.5, 0.8333, 0.3417], ["H", 0.6667, 0.6667, 0.3417], ["H", 0.6667, 0.1667, 0.3417], ["H", 0.8333, 0.5, 0.3417], ["H", 0.0, 0.8333, 0.3417], ["H", 1.0, 0.3333, 0.3417], ["Ga", 0.0096, 0.5081, 0.0004], ["Ga", 0.1716, 0.8361, 0.0014], ["Ga", 0.0086, 0.0021, 0.0026], ["Ga", 0.1699, 0.3363, 0.9986], ["Ga", 0.3409, 0.6713, 0.0007], ["Ga", 0.3379, 0.1688, 0.0018], ["Ga", 0.5027, 0.4995, 0.0], ["Ga", 0.6731, 0.8325, 0.0006], ["Ga", 0.5046, 0.0027, 0.9996], ["Ga", 0.6681, 0.3346, 0.9999], ["Ga", 0.8374, 0.6666, 0.9984], ["Ga", 0.8359, 0.1684, 0.0001], ["N", 0.1748, 0.6717, 0.0144], ["N", 0.339, 0.0029, 0.0144], ["N", 0.173, 0.1732, 0.0143], ["N", 0.3368, 0.5019, 0.0133], ["N", 0.5078, 0.8369, 0.0138], ["N", 0.504, 0.3349, 0.0143], ["N", 0.6701, 0.6649, 0.0133], ["N", 0.8386, 0.0023, 0.0136], ["N", 0.671, 0.1703, 0.0135], ["N", 0.8369, 0.5001, 0.0129], ["N", 0.0015, 0.831, 0.0143], ["N", 0.0032, 0.3362, 0.0131], ["Ga", 0.1678, 0.6673, 0.0558], ["Ga", 0.3344, 0.0003, 0.0558], ["Ga", 0.1678, 0.1684, 0.0558], ["Ga", 0.3336, 0.5, 0.0551], ["Ga", 0.501, 0.8339, 0.0554], ["Ga", 0.5008, 0.3338, 0.0557], ["Ga", 0.6673, 0.6662, 0.0551], ["Ga", 0.8336, 0.0004, 0.0555], ["Ga", 0.6672, 0.1673, 0.0552], ["Ga", 0.8337, 0.5001, 0.0549], ["Ga", 0.9996, 0.8321, 0.0557], ["Ga", 0.0006, 0.3337, 0.055], ["N", 0.0, 0.5, 0.0691], ["N", 0.1667, 0.8333, 0.0691], ["N", 0.0, 0.0, 0.0691], ["N", 0.1667, 0.3333, 0.0691], ["N", 0.3333, 0.6667, 0.0691], ["N", 0.3333, 0.1667, 0.0691], ["N", 0.5, 0.5, 0.0691], ["N", 0.6667, 0.8333, 0.0691], ["N", 0.5, 0.0, 0.0691], ["N", 0.6667, 0.3333, 0.0691], ["N", 0.8333, 0.6667, 0.0691], ["N", 0.8333, 0.1667, 0.0691], ["Ga", 0.0, 0.5, 0.1109], ["Ga", 0.1667, 0.8333, 0.1109], ["Ga", 0.0, 0.0, 0.1109], ["Ga", 0.1667, 0.3333, 0.1109], ["Ga", 0.3333, 0.6667, 0.1109], ["Ga", 0.3333, 0.1667, 0.1109], ["Ga", 0.5, 0.5, 0.1109], ["Ga", 0.6667, 0.8333, 0.1109], ["Ga", 0.5, 0.0, 0.1109], ["Ga", 0.6667, 0.3333, 0.1109], ["Ga", 0.8333, 0.6667, 0.1109], ["Ga", 0.8333, 0.1667, 0.1109], ["N", 0.1667, 0.6667, 0.1245], ["N", 0.3333, 1.0, 0.1245], ["N", 0.1667, 0.1667, 0.1245], ["N", 0.3333, 0.5, 0.1245], ["N", 0.5, 0.8333, 0.1245], ["N", 0.5, 0.3333, 0.1245], ["N", 0.6667, 0.6667, 0.1245], ["N", 0.8333, 1.0, 0.1245], ["N", 0.6667, 0.1667, 0.1245], ["N", 0.8333, 0.5, 0.1245], ["N", 0.0, 0.8333, 0.1245], ["N", 1.0, 0.3333, 0.1245], ["Ga", 0.1667, 0.6667, 0.1663], ["Ga", 0.3333, 1.0, 0.1663], ["Ga", 0.1667, 0.1667, 0.1663], ["Ga", 0.3333, 0.5, 0.1663], ["Ga", 0.5, 0.8333, 0.1663], ["Ga", 0.5, 0.3333, 0.1663], ["Ga", 0.6667, 0.6667, 0.1663], ["Ga", 0.8333, 1.0, 0.1663], ["Ga", 0.6667, 0.1667, 0.1663], ["Ga", 0.8333, 0.5, 0.1663], ["Ga", 0.0, 0.8333, 0.1663], ["Ga", 1.0, 0.3333, 0.1663], ["N", 0.0, 0.5, 0.18], ["N", 0.1667, 0.8333, 0.18], ["N", 0.0, 0.0, 0.18], ["N", 0.1667, 0.3333, 0.18], ["N", 0.3333, 0.6667, 0.18], ["N", 0.3333, 0.1667, 0.18], ["N", 0.5, 0.5, 0.18], ["N", 0.6667, 0.8333, 0.18], ["N", 0.5, 0.0, 0.18], ["N", 0.6667, 0.3333, 0.18], ["N", 0.8333, 0.6667, 0.18], ["N", 0.8333, 0.1667, 0.18], ["Ga", 0.0, 0.5, 0.2218], ["Ga", 0.1667, 0.8333, 0.2218], ["Ga", 0.0, 0.0, 0.2218], ["Ga", 0.1667, 0.3333, 0.2218], ["Ga", 0.3333, 0.6667, 0.2218], ["Ga", 0.3333, 0.1667, 0.2218], ["Ga", 0.5, 0.5, 0.2218], ["Ga", 0.6667, 0.8333, 0.2218], ["Ga", 0.5, 0.0, 0.2218], ["Ga", 0.6667, 0.3333, 0.2218], ["Ga", 0.8333, 0.6667, 0.2218], ["Ga", 0.8333, 0.1667, 0.2218], ["N", 0.1667, 0.6667, 0.2354], ["N", 0.3333, 1.0, 0.2354], ["N", 0.1667, 0.1667, 0.2354], ["N", 0.3333, 0.5, 0.2354], ["N", 0.5, 0.8333, 0.2354], ["N", 0.5, 0.3333, 0.2354], ["N", 0.6667, 0.6667, 0.2354], ["N", 0.8333, 1.0, 0.2354], ["N", 0.6667, 0.1667, 0.2354], ["N", 0.8333, 0.5, 0.2354], ["N", 0.0, 0.8333, 0.2354], ["N", 1.0, 0.3333, 0.2354], ["H", 0.3333, 1.0, 0.2572], ["H", 0.1667, 0.1667, 0.2572], ["H", 0.3333, 0.5, 0.2572], ["H", 0.5, 0.8333, 0.2572], ["H", 0.6667, 0.6667, 0.2572], ["H", 0.6667, 0.1667, 0.2572], ["H", 0.8333, 0.5, 0.2572], ["H", 0.0, 0.8333, 0.2572], ["H", 1.0, 0.3333, 0.2572], ["O", 0.6252, 0.1755, 0.8998], ["O", 0.9975, 0.7702, 0.8824], ["O", 0.131, 0.8464, 0.7222], ["Al", 0.7149, 0.2058, 0.7732], ["Al", 0.3133, 0.8275, 0.6603], ["O", 0.8498, 0.1447, 0.8815], ["Zn", 0.9554, 0.2086, 0.791], ["O", 0.8403, 0.0232, 0.6795], ["O", 0.9503, 0.8238, 0.6778], ["Zn", 0.264, 0.3806, 0.7927], ["O", 0.9969, 0.5138, 0.6374], ["O", 0.6428, 0.3222, 0.6368], ["O", 0.8267, 0.7034, 0.7304], ["O", 0.5004, 0.3229, 0.6799], ["O", 0.9443, 0.1175, 0.8256], ["O", 0.3173, 0.6211, 0.728], ["O", 0.9873, 0.681, 0.7872], ["Al", 0.4808, 0.157, 0.6594], ["Al", 0.1247, 0.8154, 0.8072], ["Zn", 0.848, 0.5014, 0.9424], ["Zn", 0.4497, 0.2902, 0.8149], ["Zn", 0.488, 0.6725, 0.6584], ["O", 0.4455, 0.7435, 0.8547], ["O", 0.1621, 0.9921, 0.9131], ["O", 0.8144, 0.5063, 0.6804], ["O", 0.9822, 0.0031, 0.7273], ["Al", 0.1398, 0.18, 0.7179], ["O", 0.8343, 0.4016, 0.8621], ["Zn", 0.532, 0.8506, 0.9455], ["Al", 0.482, 0.3185, 0.9456], ["Zn", 0.5978, 0.695, 0.845], ["Zn", 0.4818, 0.1758, 0.8769], ["O", 0.8399, 0.1657, 0.9596], ["Zn", 0.8183, 0.3282, 0.6578], ["O", 0.2923, 0.4978, 0.6732], ["Zn", 0.0054, 0.353, 0.9445], ["Zn", 0.6527, 0.8713, 0.7811], ["Zn", 0.8207, 0.0196, 0.7275], ["Zn", 0.9817, 0.5075, 0.7823], ["Zn", 0.3143, 0.3296, 0.6588], ["Zn", 0.942, 0.3397, 0.7174], ["O", 0.5667, 0.2689, 0.8389], ["Zn", 0.2, 0.7082, 0.9432], ["Zn", 0.6599, 0.1693, 0.9403], ["Zn", 0.7404, 0.7178, 0.9341], ["Al", 0.6529, 0.4697, 0.6574], ["O", 0.7586, 0.8134, 0.8057], ["Al", 0.4592, 0.3099, 0.7187], ["O", 0.4697, 0.9922, 0.6389], ["O", 0.8771, 0.3709, 0.92], ["O", 0.3289, 0.5397, 0.8184], ["O", 0.0323, 0.5378, 0.9612], ["Al", 0.183, 0.008, 0.9489], ["O", 0.8305, 0.6484, 0.9592], ["O", 0.0042, 0.5203, 0.7384], ["Al", 0.3687, 0.5234, 0.7061], ["Zn", 0.1669, 0.4605, 0.7475], ["O", 0.4795, 0.1572, 0.7238], ["O", 0.3381, 0.1641, 0.9613], ["O", 0.2529, 0.1174, 0.7303], ["Zn", 0.8349, 0.6021, 0.8713], ["Zn", 0.1962, 0.0733, 0.8447], ["O", 0.8025, 0.3482, 0.7979], ["O", 0.7595, 0.8652, 0.8583], ["O", 0.9888, 0.0108, 0.6365], ["O", 0.5393, 0.1118, 0.7785], ["O", 0.6395, 0.1674, 0.6782], ["O", 0.6064, 0.4629, 0.7334], ["O", 0.3565, 0.6847, 0.9608], ["Al", 0.7988, 0.2778, 0.8885], ["Al", 0.9746, 0.6568, 0.6587], ["O", 0.8353, 0.1701, 0.6374], ["O", 0.0383, 0.9058, 0.8216], ["O", 0.1434, 0.8204, 0.6393], ["O", 0.1346, 0.1717, 0.6793], ["O", 0.5251, 0.0065, 0.9609], ["Al", 0.6261, 0.1471, 0.7155], ["O", 0.0353, 0.0114, 0.9637], ["O", 0.4226, 0.5833, 0.9075], ["Al", 0.349, 0.7115, 0.8225], ["O", 0.6021, 0.7665, 0.7438], ["O", 0.9927, 0.3438, 0.6782], ["O", 0.3253, 0.36, 0.7193], ["O", 0.6395, 0.9975, 0.7213], ["O", 0.8595, 0.9205, 0.9128], ["Zn", 0.8321, 0.6897, 0.8009], ["O", 0.3254, 0.9918, 0.68], ["Al", 0.8494, 0.8899, 0.6591], ["O", 0.6793, 0.8258, 0.6408], ["O", 0.4833, 0.4678, 0.9607], ["Zn", 0.2094, 0.8561, 0.8847], ["Al", 0.0056, 0.9236, 0.8948], ["Zn", 0.157, 0.0051, 0.6585], ["Al", 0.4214, 0.7341, 0.8918], ["Al", 0.1425, 0.5049, 0.6585], ["O", 0.7595, 0.5584, 0.8316], ["O", 0.7822, 0.0855, 0.7727], ["O", 0.3152, 0.0214, 0.8623], ["O", 0.6918, 0.8334, 0.9607], ["O", 0.76, 0.2788, 0.7366], ["O", 0.0283, 0.0432, 0.8673], ["O", 0.1326, 0.3316, 0.6365], ["O", 0.5153, 0.502, 0.6398], ["Zn", 0.8051, 0.5078, 0.7234], ["Al", 0.0069, 0.1913, 0.8606], ["O", 0.0947, 0.3994, 0.7855], ["O", 0.269, 0.2644, 0.8302], ["O", 0.6424, 0.3277, 0.9592], ["Zn", 0.292, 0.1188, 0.7709], ["O", 0.4591, 0.8257, 0.794], ["Zn", 0.6522, 0.9984, 0.6648], ["Al", 0.7416, 0.3891, 0.8309], ["Zn", 0.3393, 0.5083, 0.9441], ["O", 0.4567, 0.8215, 0.683], ["O", 0.549, 0.6231, 0.697], ["O", 0.5856, 0.8745, 0.9048], ["O", 0.1674, 0.3566, 0.9591], ["Al", 0.4125, 0.9382, 0.776], ["Al", 0.9895, 0.1862, 0.6595], ["Al", 0.307, 0.9928, 0.7186], ["O", 0.1852, 0.8586, 0.9623], ["O", 0.465, 0.3299, 0.9087], ["Al", 0.486, 0.8183, 0.7222], ["O", 0.3794, 0.3101, 0.7789], ["O", 0.8155, 0.6334, 0.6378], ["O", 0.3342, 0.1642, 0.6383], ["O", 0.2801, 0.751, 0.9049], ["Al", 0.5168, 0.4975, 0.8949], ["O", 0.3762, 0.8853, 0.7383], ["Al", 0.6464, 0.6421, 0.7286], ["Al", 0.9756, 0.8474, 0.7165], ["Zn", 0.1564, 0.6863, 0.7204], ["O", 0.2607, 0.9469, 0.7857], ["Al", 0.7514, 0.9549, 0.8886], ["O", 0.4794, 0.5, 0.8584], ["Al", 0.3003, 0.4223, 0.8478], ["Zn", 0.8726, 0.0142, 0.9492], ["O", 0.142, 0.6623, 0.6784], ["O", 0.3083, 0.6784, 0.6375], ["Al", 0.8958, 0.937, 0.8313], ["O", 0.1443, 0.3564, 0.8665], ["O", 0.2056, 0.7347, 0.8242], ["O", 0.056, 0.2668, 0.7337], ["O", 0.6979, 0.6024, 0.9004]]}, "structure_after_r2scan": {"lattice_angstrom": [[9.567, 5.524, 0.0], [-9.567, 5.524, 0.0], [0.0, 0.0, 46.847]], "sites_fractional": [["Ga", 0.9959, 0.4989, 0.5977], ["Ga", 0.1601, 0.83, 0.5996], ["Ga", 0.9962, 0.0007, 0.5975], ["Ga", 0.1594, 0.3317, 0.5982], ["Ga", 0.3271, 0.667, 0.5988], ["Ga", 0.3307, 0.1649, 0.5989], ["Ga", 0.4994, 0.4988, 0.6], ["Ga", 0.6665, 0.8313, 0.5999], ["Ga", 0.4934, 0.9965, 0.5996], ["Ga", 0.6616, 0.3295, 0.5972], ["Ga", 0.8274, 0.6607, 0.5986], ["Ga", 0.8305, 0.1657, 0.5986], ["N", 0.162, 0.6665, 0.5845], ["N", 0.3271, 0.9964, 0.5854], ["N", 0.1649, 0.1667, 0.5852], ["N", 0.3315, 0.4998, 0.5865], ["N", 0.4993, 0.832, 0.5864], ["N", 0.4954, 0.3321, 0.5849], ["N", 0.6636, 0.6652, 0.5854], ["N", 0.8284, 0.9979, 0.5848], ["N", 0.6609, 0.1617, 0.5853], ["N", 0.8288, 0.4961, 0.5843], ["N", 0.9944, 0.831, 0.5857], ["N", 0.9951, 0.3329, 0.5841], ["Ga", 0.1662, 0.667, 0.5433], ["Ga", 0.3325, 0.9994, 0.5438], ["Ga", 0.167, 0.167, 0.5435], ["Ga", 0.3336, 0.5001, 0.5442], ["Ga", 0.5005, 0.8335, 0.5441], ["Ga", 0.4992, 0.3335, 0.5435], ["Ga", 0.6663, 0.6666, 0.5438], ["Ga", 0.8322, 0.9996, 0.5434], ["Ga", 0.6659, 0.1657, 0.5436], ["Ga", 0.8331, 0.4996, 0.5431], ["Ga", 0.9995, 0.8328, 0.5438], ["Ga", 0.9993, 0.3334, 0.5431], ["N", 0.0, 0.5, 0.5298], ["N", 0.1667, 0.8333, 0.5298], ["N", 0.0, 0.0, 0.5298], ["N", 0.1667, 0.3333, 0.5298], ["N", 0.3333, 0.6667, 0.5298], ["N", 0.3333, 0.1667, 0.5298], ["N", 0.5, 0.5, 0.5298], ["N", 0.6667, 0.8333, 0.5298], ["N", 0.5, 0.0, 0.5298], ["N", 0.6667, 0.3333, 0.5298], ["N", 0.8333, 0.6667, 0.5298], ["N", 0.8333, 0.1667, 0.5298], ["Ga", 0.0, 0.5, 0.488], ["Ga", 0.1667, 0.8333, 0.488], ["Ga", 0.0, 0.0, 0.488], ["Ga", 0.1667, 0.3333, 0.488], ["Ga", 0.3333, 0.6667, 0.488], ["Ga", 0.3333, 0.1667, 0.488], ["Ga", 0.5, 0.5, 0.488], ["Ga", 0.6667, 0.8333, 0.488], ["Ga", 0.5, 0.0, 0.488], ["Ga", 0.6667, 0.3333, 0.488], ["Ga", 0.8333, 0.6667, 0.488], ["Ga", 0.8333, 0.1667, 0.488], ["N", 0.1667, 0.6667, 0.4744], ["N", 0.3333, 1.0, 0.4744], ["N", 0.1667, 0.1667, 0.4744], ["N", 0.3333, 0.5, 0.4744], ["N", 0.5, 0.8333, 0.4744], ["N", 0.5, 0.3333, 0.4744], ["N", 0.6667, 0.6667, 0.4744], ["N", 0.8333, 1.0, 0.4744], ["N", 0.6667, 0.1667, 0.4744], ["N", 0.8333, 0.5, 0.4744], ["N", 0.0, 0.8333, 0.4744], ["N", 1.0, 0.3333, 0.4744], ["Ga", 0.1667, 0.6667, 0.4326], ["Ga", 0.3333, 1.0, 0.4326], ["Ga", 0.1667, 0.1667, 0.4326], ["Ga", 0.3333, 0.5, 0.4326], ["Ga", 0.5, 0.8333, 0.4326], ["Ga", 0.5, 0.3333, 0.4326], ["Ga", 0.6667, 0.6667, 0.4326], ["Ga", 0.8333, 1.0, 0.4326], ["Ga", 0.6667, 0.1667, 0.4326], ["Ga", 0.8333, 0.5, 0.4326], ["Ga", 0.0, 0.8333, 0.4326], ["Ga", 1.0, 0.3333, 0.4326], ["N", 0.0, 0.5, 0.4189], ["N", 0.1667, 0.8333, 0.4189], ["N", 0.0, 0.0, 0.4189], ["N", 0.1667, 0.3333, 0.4189], ["N", 0.3333, 0.6667, 0.4189], ["N", 0.3333, 0.1667, 0.4189], ["N", 0.5, 0.5, 0.4189], ["N", 0.6667, 0.8333, 0.4189], ["N", 0.5, 0.0, 0.4189], ["N", 0.6667, 0.3333, 0.4189], ["N", 0.8333, 0.6667, 0.4189], ["N", 0.8333, 0.1667, 0.4189], ["Ga", 0.0, 0.5, 0.3772], ["Ga", 0.1667, 0.8333, 0.3772], ["Ga", 0.0, 0.0, 0.3772], ["Ga", 0.1667, 0.3333, 0.3772], ["Ga", 0.3333, 0.6667, 0.3772], ["Ga", 0.3333, 0.1667, 0.3772], ["Ga", 0.5, 0.5, 0.3772], ["Ga", 0.6667, 0.8333, 0.3772], ["Ga", 0.5, 0.0, 0.3772], ["Ga", 0.6667, 0.3333, 0.3772], ["Ga", 0.8333, 0.6667, 0.3772], ["Ga", 0.8333, 0.1667, 0.3772], ["N", 0.1667, 0.6667, 0.3635], ["N", 0.3333, 1.0, 0.3635], ["N", 0.1667, 0.1667, 0.3635], ["N", 0.3333, 0.5, 0.3635], ["N", 0.5, 0.8333, 0.3635], ["N", 0.5, 0.3333, 0.3635], ["N", 0.6667, 0.6667, 0.3635], ["N", 0.8333, 1.0, 0.3635], ["N", 0.6667, 0.1667, 0.3635], ["N", 0.8333, 0.5, 0.3635], ["N", 0.0, 0.8333, 0.3635], ["N", 1.0, 0.3333, 0.3635], ["H", 0.3333, 1.0, 0.3417], ["H", 0.1667, 0.1667, 0.3417], ["H", 0.3333, 0.5, 0.3417], ["H", 0.5, 0.8333, 0.3417], ["H", 0.6667, 0.6667, 0.3417], ["H", 0.6667, 0.1667, 0.3417], ["H", 0.8333, 0.5, 0.3417], ["H", 0.0, 0.8333, 0.3417], ["H", 1.0, 0.3333, 0.3417], ["Ga", 0.0093, 0.5086, 0.0], ["Ga", 0.171, 0.836, 0.0007], ["Ga", 0.0083, 0.0021, 0.0027], ["Ga", 0.1692, 0.3363, 0.9984], ["Ga", 0.3398, 0.6712, 0.0001], ["Ga", 0.3374, 0.1689, 0.0018], ["Ga", 0.5019, 0.4993, 0.9998], ["Ga", 0.673, 0.8323, 0.0006], ["Ga", 0.5043, 0.0027, 0.9998], ["Ga", 0.6672, 0.3344, 0.9998], ["Ga", 0.8366, 0.6665, 0.9981], ["Ga", 0.8357, 0.1681, 0.9999], ["N", 0.1746, 0.6722, 0.0142], ["N", 0.3381, 0.0026, 0.0143], ["N", 0.173, 0.1738, 0.0144], ["N", 0.3362, 0.5022, 0.0132], ["N", 0.5071, 0.8363, 0.0137], ["N", 0.5034, 0.335, 0.0143], ["N", 0.6696, 0.6644, 0.0133], ["N", 0.8384, 0.0023, 0.0137], ["N", 0.6709, 0.1705, 0.0135], ["N", 0.8366, 0.5002, 0.0127], ["N", 0.0013, 0.8306, 0.0142], ["N", 0.0029, 0.3366, 0.0129], ["Ga", 0.1679, 0.6675, 0.0556], ["Ga", 0.3341, 0.0002, 0.0556], ["Ga", 0.1679, 0.1687, 0.0557], ["Ga", 0.3335, 0.5001, 0.0549], ["Ga", 0.5008, 0.8337, 0.0552], ["Ga", 0.5007, 0.3338, 0.0557], ["Ga", 0.6672, 0.6661, 0.055], ["Ga", 0.8336, 0.0004, 0.0555], ["Ga", 0.6672, 0.1673, 0.0552], ["Ga", 0.8337, 0.5001, 0.0548], ["Ga", 0.9996, 0.8319, 0.0555], ["Ga", 0.0006, 0.3338, 0.0548], ["N", 0.0, 0.5, 0.0691], ["N", 0.1667, 0.8333, 0.0691], ["N", 0.0, 0.0, 0.0691], ["N", 0.1667, 0.3333, 0.0691], ["N", 0.3333, 0.6667, 0.0691], ["N", 0.3333, 0.1667, 0.0691], ["N", 0.5, 0.5, 0.0691], ["N", 0.6667, 0.8333, 0.0691], ["N", 0.5, 0.0, 0.0691], ["N", 0.6667, 0.3333, 0.0691], ["N", 0.8333, 0.6667, 0.0691], ["N", 0.8333, 0.1667, 0.0691], ["Ga", 0.0, 0.5, 0.1109], ["Ga", 0.1667, 0.8333, 0.1109], ["Ga", 0.0, 0.0, 0.1109], ["Ga", 0.1667, 0.3333, 0.1109], ["Ga", 0.3333, 0.6667, 0.1109], ["Ga", 0.3333, 0.1667, 0.1109], ["Ga", 0.5, 0.5, 0.1109], ["Ga", 0.6667, 0.8333, 0.1109], ["Ga", 0.5, 0.0, 0.1109], ["Ga", 0.6667, 0.3333, 0.1109], ["Ga", 0.8333, 0.6667, 0.1109], ["Ga", 0.8333, 0.1667, 0.1109], ["N", 0.1667, 0.6667, 0.1245], ["N", 0.3333, 1.0, 0.1245], ["N", 0.1667, 0.1667, 0.1245], ["N", 0.3333, 0.5, 0.1245], ["N", 0.5, 0.8333, 0.1245], ["N", 0.5, 0.3333, 0.1245], ["N", 0.6667, 0.6667, 0.1245], ["N", 0.8333, 1.0, 0.1245], ["N", 0.6667, 0.1667, 0.1245], ["N", 0.8333, 0.5, 0.1245], ["N", 0.0, 0.8333, 0.1245], ["N", 1.0, 0.3333, 0.1245], ["Ga", 0.1667, 0.6667, 0.1663], ["Ga", 0.3333, 1.0, 0.1663], ["Ga", 0.1667, 0.1667, 0.1663], ["Ga", 0.3333, 0.5, 0.1663], ["Ga", 0.5, 0.8333, 0.1663], ["Ga", 0.5, 0.3333, 0.1663], ["Ga", 0.6667, 0.6667, 0.1663], ["Ga", 0.8333, 1.0, 0.1663], ["Ga", 0.6667, 0.1667, 0.1663], ["Ga", 0.8333, 0.5, 0.1663], ["Ga", 0.0, 0.8333, 0.1663], ["Ga", 1.0, 0.3333, 0.1663], ["N", 0.0, 0.5, 0.18], ["N", 0.1667, 0.8333, 0.18], ["N", 0.0, 0.0, 0.18], ["N", 0.1667, 0.3333, 0.18], ["N", 0.3333, 0.6667, 0.18], ["N", 0.3333, 0.1667, 0.18], ["N", 0.5, 0.5, 0.18], ["N", 0.6667, 0.8333, 0.18], ["N", 0.5, 0.0, 0.18], ["N", 0.6667, 0.3333, 0.18], ["N", 0.8333, 0.6667, 0.18], ["N", 0.8333, 0.1667, 0.18], ["Ga", 0.0, 0.5, 0.2218], ["Ga", 0.1667, 0.8333, 0.2218], ["Ga", 0.0, 0.0, 0.2218], ["Ga", 0.1667, 0.3333, 0.2218], ["Ga", 0.3333, 0.6667, 0.2218], ["Ga", 0.3333, 0.1667, 0.2218], ["Ga", 0.5, 0.5, 0.2218], ["Ga", 0.6667, 0.8333, 0.2218], ["Ga", 0.5, 0.0, 0.2218], ["Ga", 0.6667, 0.3333, 0.2218], ["Ga", 0.8333, 0.6667, 0.2218], ["Ga", 0.8333, 0.1667, 0.2218], ["N", 0.1667, 0.6667, 0.2354], ["N", 0.3333, 1.0, 0.2354], ["N", 0.1667, 0.1667, 0.2354], ["N", 0.3333, 0.5, 0.2354], ["N", 0.5, 0.8333, 0.2354], ["N", 0.5, 0.3333, 0.2354], ["N", 0.6667, 0.6667, 0.2354], ["N", 0.8333, 1.0, 0.2354], ["N", 0.6667, 0.1667, 0.2354], ["N", 0.8333, 0.5, 0.2354], ["N", 0.0, 0.8333, 0.2354], ["N", 1.0, 0.3333, 0.2354], ["H", 0.3333, 1.0, 0.2572], ["H", 0.1667, 0.1667, 0.2572], ["H", 0.3333, 0.5, 0.2572], ["H", 0.5, 0.8333, 0.2572], ["H", 0.6667, 0.6667, 0.2572], ["H", 0.6667, 0.1667, 0.2572], ["H", 0.8333, 0.5, 0.2572], ["H", 0.0, 0.8333, 0.2572], ["H", 1.0, 0.3333, 0.2572], ["O", 0.6201, 0.1724, 0.9002], ["O", 0.9988, 0.7671, 0.8822], ["O", 0.1284, 0.8427, 0.7214], ["Al", 0.7017, 0.2018, 0.7739], ["Al", 0.311, 0.8242, 0.6608], ["O", 0.8423, 0.1385, 0.8826], ["Zn", 0.9398, 0.2019, 0.7921], ["O", 0.837, 0.0199, 0.6797], ["O", 0.9492, 0.8251, 0.678], ["Zn", 0.25, 0.3756, 0.7952], ["O", 0.9983, 0.5097, 0.6375], ["O", 0.6467, 0.3209, 0.6367], ["O", 0.8274, 0.7058, 0.7307], ["O", 0.5085, 0.3242, 0.6792], ["O", 0.9348, 0.1147, 0.8268], ["O", 0.3158, 0.6166, 0.7287], ["O", 0.9913, 0.676, 0.7899], ["Al", 0.4807, 0.154, 0.6599], ["Al", 0.1242, 0.8202, 0.8088], ["Zn", 0.8454, 0.4992, 0.9425], ["Zn", 0.4515, 0.3321, 0.8227], ["Zn", 0.4857, 0.6681, 0.659], ["O", 0.4497, 0.7441, 0.855], ["O", 0.162, 0.0074, 0.9131], ["O", 0.8179, 0.5062, 0.6805], ["O", 0.9801, 0.0029, 0.7276], ["Al", 0.1449, 0.1774, 0.7198], ["O", 0.8296, 0.3983, 0.8622], ["Zn", 0.5316, 0.8498, 0.9462], ["Al", 0.4804, 0.318, 0.9453], ["Zn", 0.5986, 0.693, 0.8436], ["Zn", 0.4723, 0.1667, 0.878], ["O", 0.8396, 0.164, 0.9596], ["Zn", 0.818, 0.3233, 0.6583], ["O", 0.2918, 0.4946, 0.674], ["Zn", 0.0033, 0.3527, 0.9441], ["Zn", 0.6467, 0.8689, 0.7821], ["Zn", 0.813, 0.0053, 0.7245], ["Zn", 0.97, 0.4986, 0.7827], ["Zn", 0.3132, 0.3259, 0.6595], ["Zn", 0.9409, 0.3318, 0.7185], ["O", 0.5579, 0.2695, 0.8409], ["Zn", 0.1986, 0.7101, 0.9413], ["Zn", 0.658, 0.1677, 0.9404], ["Zn", 0.7398, 0.7171, 0.9335], ["Al", 0.6573, 0.4689, 0.6569], ["O", 0.747, 0.805, 0.8072], ["Al", 0.4728, 0.3162, 0.7172], ["O", 0.4686, 0.9897, 0.6391], ["O", 0.872, 0.368, 0.92], ["O", 0.3007, 0.5367, 0.8211], ["O", 0.0309, 0.5382, 0.9608], ["Al", 0.1827, 0.0098, 0.9485], ["O", 0.8276, 0.6467, 0.9589], ["O", 0.9974, 0.5162, 0.7383], ["Al", 0.3675, 0.5177, 0.7069], ["Zn", 0.1662, 0.4623, 0.7494], ["O", 0.4791, 0.1581, 0.7226], ["O", 0.3383, 0.1644, 0.9614], ["O", 0.2491, 0.1096, 0.7349], ["Zn", 0.833, 0.6002, 0.8716], ["Zn", 0.1949, 0.0791, 0.8459], ["O", 0.7889, 0.3438, 0.7983], ["O", 0.7551, 0.8604, 0.8593], ["O", 0.9882, 0.0125, 0.6369], ["O", 0.5226, 0.1129, 0.7774], ["O", 0.639, 0.1629, 0.6784], ["O", 0.6135, 0.4638, 0.7338], ["O", 0.3539, 0.6836, 0.9602], ["Al", 0.7932, 0.2741, 0.8887], ["Al", 0.9758, 0.6514, 0.6586], ["O", 0.8376, 0.1687, 0.6375], ["O", 0.0254, 0.8979, 0.8219], ["O", 0.1433, 0.8174, 0.6397], ["O", 0.1357, 0.1677, 0.6805], ["O", 0.5244, 0.0059, 0.9612], ["Al", 0.6243, 0.1423, 0.7155], ["O", 0.0348, 0.0108, 0.9641], ["O", 0.4181, 0.5765, 0.9061], ["Al", 0.3424, 0.7145, 0.8248], ["O", 0.5985, 0.7631, 0.7447], ["O", 0.9922, 0.3396, 0.6788], ["O", 0.3328, 0.354, 0.7186], ["O", 0.6357, 0.9915, 0.7214], ["O", 0.858, 0.9141, 0.913], ["Zn", 0.838, 0.6939, 0.803], ["O", 0.3247, 0.9907, 0.6807], ["Al", 0.8486, 0.8889, 0.6591], ["O", 0.6789, 0.8241, 0.6408], ["O", 0.4808, 0.4666, 0.9607], ["Zn", 0.2019, 0.8242, 0.8744], ["Al", 0.0091, 0.9225, 0.895], ["Zn", 0.1559, 0.0022, 0.6601], ["Al", 0.4217, 0.7314, 0.8919], ["Al", 0.1415, 0.5, 0.6591], ["O", 0.7498, 0.555, 0.8323], ["O", 0.7623, 0.0788, 0.7758], ["O", 0.308, 0.0174, 0.8616], ["O", 0.6921, 0.833, 0.9609], ["O", 0.7567, 0.2703, 0.7373], ["O", 0.0221, 0.0393, 0.8674], ["O", 0.1338, 0.3292, 0.637], ["O", 0.518, 0.5018, 0.6399], ["Zn", 0.8123, 0.5124, 0.7236], ["Al", 0.9997, 0.1875, 0.8618], ["O", 0.0797, 0.3924, 0.786], ["O", 0.2488, 0.2665, 0.8325], ["O", 0.6405, 0.3273, 0.9593], ["Zn", 0.3387, 0.1441, 0.7736], ["O", 0.4471, 0.8212, 0.7951], ["Zn", 0.6462, 0.9917, 0.6648], ["Al", 0.7319, 0.3849, 0.8318], ["Zn", 0.3371, 0.5064, 0.9434], ["O", 0.4532, 0.8172, 0.6836], ["O", 0.5477, 0.6204, 0.698], ["O", 0.583, 0.8692, 0.9057], ["O", 0.1654, 0.3568, 0.959], ["Al", 0.4034, 0.9334, 0.7766], ["Al", 0.9908, 0.1833, 0.6599], ["Al", 0.3032, 0.9924, 0.7199], ["O", 0.1837, 0.8584, 0.9616], ["O", 0.4623, 0.3278, 0.9085], ["Al", 0.4809, 0.8131, 0.7229], ["O", 0.3885, 0.33, 0.7838], ["O", 0.8181, 0.6307, 0.6376], ["O", 0.3348, 0.163, 0.6388], ["O", 0.2749, 0.7427, 0.9027], ["Al", 0.5137, 0.4927, 0.8936], ["O", 0.3733, 0.8831, 0.7388], ["Al", 0.6471, 0.6416, 0.7294], ["Al", 0.9754, 0.8483, 0.7166], ["Zn", 0.1514, 0.6818, 0.7204], ["O", 0.2566, 0.9459, 0.7867], ["Al", 0.7484, 0.9495, 0.8895], ["O", 0.4687, 0.4915, 0.8567], ["Al", 0.2814, 0.4246, 0.8505], ["Zn", 0.8736, 0.0132, 0.9489], ["O", 0.141, 0.6581, 0.6785], ["O", 0.3088, 0.6758, 0.6378], ["Al", 0.8897, 0.9351, 0.8325], ["O", 0.1292, 0.354, 0.8703], ["O", 0.2074, 0.753, 0.8313], ["O", 0.0675, 0.2734, 0.734], ["O", 0.6936, 0.5989, 0.8997]]}, "definitions": "The barrier for holes is the channel's valence edge less the insulator's, and that for electrons is the insulator's conduction edge less the channel's. By our own rule, the glass's valence edge passes over one filled level for every 20 anions, which in oxides usually puts it 0.2 to 0.7 eV under the highest, and with nitrogen can put it further. Its conduction edge passes over up to as many empty levels that are spread over fewer than ten atoms.", "run_times": ["r²SCAN and HSE06 on the channel's crystal (4 atoms): 11 s on 16 vCPUs (Intel Xeon).", "melt, quench and vibrations of the glass with PET-MAD, 6 runs (135 atoms): 1,698 to 4,208 s each on 4 vCPUs (AMD EPYC, Intel Xeon).", "r²SCAN relaxation of the glass in the DFT code, 6 runs (135 atoms): 118 to 865 s each on 16 vCPUs (AMD EPYC, Intel Xeon).", "levels of the glass in the DFT code, once with HSE06 and twice with dielectric-dependent PBE0, 6 runs (135 atoms): 339 to 530 s each on 16 vCPUs (AMD EPYC).", "melt and quench of the insulator on the channel with PET-MAD, 10 runs (312 atoms): 685 to 1,460 s each on 16 vCPUs (AMD EPYC, Intel Xeon).", "r²SCAN relaxation of the stack in the DFT code, 10 runs (402 atoms): 312 to 568 s each on 16 vCPUs (AMD EPYC, Intel Xeon)."]}